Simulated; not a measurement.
{"formula": "LuCo3B2", "space_group": "P6/mmm", "property": "sound speeds, the Debye temperature, and rough estimates of the thermal conductivity", "method": {"name": "Christoffel's equation for sound, starting from the crystal as relaxed in rev-vdW-DF2", "program": "VASP 6.6.1", "run_in": "rev-vdW-DF2", "by_quantity": ["Debye temperature, longitudinal speed of sound, transverse speed of sound: rev-vdW-DF2, from the elastic constants"], "in_general": "The elastic constants, from strained cells in the ground state's own method, give the speeds and the Debye temperature. Cahill's model gives the conductivity of a glass, and Slack's formula a rough one for the crystal, with no scattering calculated and the anharmonicity guessed from Poisson's ratio. In our test on 51 measured crystals, with r²SCAN's elastic constants, Slack's was typically off by a factor of 2.6, either way. The ground state's own program gives the stresses. Our own scripts fit the elastic constants to them, and apply the published formulas."}, "values": {"longitudinal_sound_speed_of_a_polycrystal_in_km/s": 6.37, "shear_sound_speed_of_a_polycrystal_in_km/s": 3.67, "Debye_mean_of_the_sound_speeds_in_km/s": 4.07, "highest_sound_speed_in_any_direction_in_km/s": 6.49, "lowest_sound_speed_in_any_direction_in_km/s": 3.3, "acoustic_impedance_of_a_polycrystal_in_MRayl": 62.8, "Debye_temperature_from_the_elastic_constants_in_K": 554, "least_lattice_thermal_conductivity_at_300_K_by_Cahill's_model_in_W/(m_K)": 1.3, "lattice_thermal_conductivity_at_300_K_by_Slack's_formula_in_W/(m_K)": null}, "structure": {"cell": {"a": 4.913, "c": 3.011}, "sites": [["Lu", "1a", 0, 0, 0], ["Co", "3g", 0.5, 0, 0.5], ["B", "2c", "1/3", "2/3", 0]], "relaxed_in": "rev-vdW-DF2", "starting_structure": "a measured one from the Crystallography Open Database"}, "notes_on_the_results": {"notes": ["Sound, from the elastic constants by VASP's rev-vdW-DF2: in a polycrystal 6.37 km/s lengthwise and 3.67 in shear, from a bulk modulus of 223 GPa, a shear modulus of 133 GPa and a density of 9.85 g/cm³. Its acoustic impedance is 62.8 MRayl.", "The three waves' speeds in km/s are 6.43, 3.91 and 3.77 along a; 5.90, 3.77 and 3.77 along c. Over all directions they range from 3.30 to 6.49.", "Debye temperature: 554 K, from a mean speed of 4.07 km/s, which is over the single crystal's directions and weights the slowest waves most.", "Cahill's model gives 1.30 W/(m K) at 300 K for the conductivity that its lattice would have as a glass, which is roughly the least that it could have.", "In rev-vdW-DF2 it is a metal, whose electrons carry and scatter heat, so Slack's estimate is left out."]}, "run_times": {"this_calculation": ["The learned potential PET-OMat, finite-difference Hessian to precondition DFT's relaxation, 4 runs (6 atoms): 1 to 9 s each on 4 vCPUs (Intel Xeon), summing to 19 s.", "VASP, rev-vdW-DF2 relaxation in a fixed cell for the elastic constants, 4 runs (6 atoms, 4,312 k-points): from 72 s (1 step) to 24 min (2 steps) on 16 vCPUs (AMD EPYC), summing to 49 min.", "Together these used 13 vCPU-hours."]}}